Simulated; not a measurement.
{"film": "amorphous In–Ga–Zn oxide (In:Ga:Zn = 5:1:6)", "defect": "one H in an oxygen vacancy", "method": "Plane-wave PAW DFT in VASP 6.6.1, with the potentials In_d, Ga_d_GW, Zn, O and H, at 450 eV, in a periodic amorphous cell of about 72 metal atoms, made self-consistent at the one k-point (¼, ¼, ¼). Each run begins with a rough one in PBEsol, which in a charged cell gives a BRMIX warning, as it starts from neutral atoms. Every run is a single point at a structure that r²SCAN relaxed in our DFT code, in a cell that a learned potential had quenched. A defect's structure is a minimum from a search about one site. It needn't be the lowest there, nor its charge the stable one. The cell has one defect for about 100 O, and a uniform background cancels any charge. Its O are matched to the perfect film's by the least movement, which also names any vacant site, and a distance from the defect is from the nearest of that site and its H. r²SCAN and LAK are meta-GGAs, and HSE06 is a screened hybrid. A quadrupole coupling, as NMR sees it, is C_Q = eQV_zz/h, where V_zz is the largest principal value in size of the electric field gradient at the nucleus, with the atoms at rest and no spin. η is that tensor's asymmetry, from 0 to 1, and near 1 the sign of C_Q means little. Q is 2.85783 for ²H, −25.58 for ¹⁷O, 772 for ¹¹⁵In, 107 for ⁷¹Ga and 122 for ⁶⁷Zn, in mb (Pyykkö, Mol. Phys. 116, 1328, 2018), the last good to 8%. The cores are frozen, so their polarisation is left out. The atoms described are any H, any hydroxyl's O, the nearest metal to any H on metal and, where electrons are trapped, the nearby metal or pair of metals whose spheres gain most s electrons in r²SCAN. Beside an H, those must also match the metals that hold the electrons in our DFT code. If that leaves no O or no metal, the most changed one is added, which is that within 4 Å whose 1s level the defect moves most, up or down. In, Ga and Zn count as bonded to O within 2.65, 2.35 and 2.5 Å, and to H within 2.45, 2.2 and 2.25, and H to O within 1.3.", "film's_making": "The film is modelled by 7 cubic, periodic and stoichiometric cells of 162 atoms, with no surface and no hydrogen of their own. A learned potential cooled each from a melt, at 10 K/ps from 1,900 to 700 K, at no pressure. 1 more of this film's cells was dropped for beginning to crystallise. r²SCAN relaxed the cells to zero pressure, though a cube keeps a shear stress of about 1 GPa, and aged them: it put a vacancy (neutral, and +2) or a proton at each O, or a hydride beside each metal atom, relaxed, undid that and relaxed again, and kept any form that was over 0.04 eV lower with no O–O or metal–metal bond. A wider search can still find lower ones. A sputtered or ALD film isn't made so, and its structure may differ.", "known_errors": "Against PySCF's r²SCAN with all electrons in 11 small molecules, the gradients at In, Ga and Zn were on average 10 to 12% too small with the usual potentials, and 2 to 4% with semicore ones, which free the next s and p shells. With either they were about 4% too small at O, and 3% too large at H. In four cells of amorphous InGaZnO₄, semicore potentials raised In's by 10%, Ga's by 9% and Zn's by 4%. No value here is corrected for that. In five defects' cells with the usual potentials, a cutoff of 600 eV or four k-points moved an element's in r²SCAN by under 1% on average. No larger cell was tried, and no second code has repeated a film.", "lab_check": "Against seven measured couplings of Zn, Ga and O in crystalline oxides and hydroxides, r²SCAN's median miss was 20%, which misses our bar of 15%, LAK's 20% and HSE06's 18%. r²SCAN's were 20 to 26% too small at three Ga, 43% at the one Zn, and up to 17% too large at three O. With semicore potentials, which we tried afterwards, its median miss was 18%. We found none at In or H, or in a film.", "series": "Quadrupole couplings: single H atoms in oxygen vacancies in amorphous In–Ga–Zn oxide (In:Ga:Zn = 5:1:6)", "cell": {"name": "cell 7, site 100", "atoms_with_no_defect": "In30 Ga6 Zn36 O90", "side_Å": 12.73, "film's_density_g/cm³": 6.14}, "charge": "−1", "hydrogen_is": "H on metal", "metals_about_the_vacant_site_in_the_perfect_film": "In3Zn", "atoms_within_4_Å_of_the_defect_or_described_below,_by_their_numbers_in_this_cell,_xyz_in_Å": "the vacant site: -0.22 0.46 0.09; H 161: 0.00 0.00 0.00; Zn 48: 0.40 0.43 -1.49; In 0: 0.30 0.40 1.89; O 125: -1.37 1.74 1.73; O 111: 1.38 -1.43 1.56; O 123: -1.02 1.86 -1.87; In 20: -1.18 2.93 -0.09; Zn 36: 1.80 -2.09 -0.35; O 96: -0.16 -0.65 -2.96; O 116: 1.95 1.58 -1.73; O 73: 2.18 1.30 1.77; Zn 38: 2.34 2.29 0.05; O 160: -2.62 -1.40 -1.08; In 28: -2.35 0.26 -2.27; O 98: 0.84 3.54 0.24; In 14: -2.87 -0.31 1.95; O 81: 3.24 -0.79 -0.47; O 146: -1.61 -1.90 2.42; O 122: 0.74 -3.56 0.06; In 23: 3.32 -0.54 1.77; O 104: 0.12 0.11 3.90; Zn 39: -3.90 1.52 0.59; Zn 46: 0.33 -2.56 -2.95", "about_this_form": ["A wider search in r²SCAN has since found a lower form at this site and charge.", "Its H is bonded as at charge +1, and metals nearby trap the two further electrons. Except in Ga-rich films with no In, such forms nearly always lie over their site's form at +1 in HSE06, even with the Fermi level at the conduction edge."], "nuclei": [{"nucleus": "²H of atom 161", "is": "an H on metal", "neighbours_(and_how_many_O_each_metal_has)": "Zn at 1.60 Å (3 O), In at 1.96 Å (4 O); nearest O at 2.53 and 2.81 Å", "C_Q_MHz": {"r²SCAN": 0.081, "LAK": 0.083, "HSE06": 0.083}, "η": {"r²SCAN": 0.07, "LAK": 0.06, "HSE06": 0.07}}, {"nucleus": "¹⁷O of atom 160", "is": "the most changed O within 4 Å", "neighbours_(and_how_many_O_each_metal_has)": "Zn at 1.90 Å (4 O), Zn at 2.01 Å (5 O), In at 2.06 Å (5 O)", "from_the_defect_Å": 3.16, "in_the_perfect_film": "Zn at 1.92 Å (4 O), In at 2.11 Å (5 O), In at 2.18 Å (5 O), Zn at 2.40 Å (5 O)", "moved_from_there_Å": 0.54, "in_the_perfect_film_in_r²SCAN": {"C_Q_MHz": 4.71, "η": 0.37}, "C_Q_MHz": {"r²SCAN": -2.88, "LAK": -2.69, "HSE06": -3.07}, "η": {"r²SCAN": 0.78, "LAK": 0.74, "HSE06": 0.72}}, {"nucleus": "⁶⁷Zn of atom 48", "is": "the nearest metal to an H on metal", "neighbours": "O at 1.91, 1.95 and 2.04 Å; H at 1.60 Å; nearest metal In at 2.86 Å", "from_the_defect_Å": 1.6, "in_the_perfect_film": "O at 1.98, 1.99, 1.99 and 2.00 Å; nearest metal Zn at 2.74 Å", "moved_from_there_Å": 0.82, "in_the_perfect_film_in_r²SCAN": {"C_Q_MHz": -12.8, "η": 0.86}, "C_Q_MHz": {"r²SCAN": 18.9, "LAK": 19.5, "HSE06": 19.6}, "η": {"r²SCAN": 0.39, "LAK": 0.39, "HSE06": 0.41}}, {"nucleus": "¹¹⁵In of atom 14", "is": "a metal with a share of the trapped electrons", "neighbours": "O at 2.08, 2.16 and 2.55 Å; nearest metal Zn at 2.50 Å", "from_the_defect_Å": 3.32, "in_the_perfect_film": "O at 2.06, 2.11, 2.16, 2.16 and 2.23 Å; nearest metal Zn at 3.07 Å", "moved_from_there_Å": 3.02, "s_electrons_gained_in_r²SCAN": 0.26, "in_the_perfect_film_in_r²SCAN": {"C_Q_MHz": -143, "η": 0.59}, "C_Q_MHz": {"r²SCAN": -561, "LAK": -571, "HSE06": -594}, "η": {"r²SCAN": 0.59, "LAK": 0.58, "HSE06": 0.58}}, {"nucleus": "⁶⁷Zn of atom 39", "is": "a metal with a share of the trapped electrons", "neighbours": "O at 1.94, 1.95 and 2.03 Å; nearest metal In at 2.50 Å", "from_the_defect_Å": 3.86, "in_the_perfect_film": "O at 1.92, 1.96, 2.02 and 2.09 Å; nearest metal Zn at 2.81 Å", "moved_from_there_Å": 0.6, "s_electrons_gained_in_r²SCAN": 0.07, "in_the_perfect_film_in_r²SCAN": {"C_Q_MHz": -21.9, "η": 0.9}, "C_Q_MHz": {"r²SCAN": 10.0, "LAK": 10.6, "HSE06": 10.6}, "η": {"r²SCAN": 0.89, "LAK": 0.83, "HSE06": 0.87}}], "other_atoms_within_4_Å": {"columns": "the atom (and its neighbours), its distance from the defect in Å, C_Q in MHz in the perfect film in r²SCAN, the same here in r²SCAN, LAK and HSE06, and η here in r²SCAN", "rows": ["In 0 (4 O and 1 H, was 5 O) 1.88 180 223 221 237 0.24", "O 125 (In4, was In3Zn) 2.38 3.52 3.51 3.43 3.71 0.36", "O 111 (In2Zn2) 2.53 2.46 2.28 2.23 2.29 0.12", "O 123 (In2Zn, was In3Zn) 2.53 3.61 -3.07 -2.89 -3.29 0.33", "In 20 (5 O) 2.65 246 -117 -116 -123 0.67", "Zn 36 (4 O, was 5 O) 2.78 19.5 49.1 50.1 49.6 0.68", "O 96 (In2Zn2) 3.03 2.23 -2.85 -2.67 -3.04 0.59", "O 116 (InZn3) 3.04 -2.98 -2.91 -2.74 -3.08 0.51", "O 73 (In3Zn) 3.05 1.64 1.44 -1.30 -1.57 0.98", "Zn 38 (4 O) 3.15 21.0 -16.0 -16.3 -16.6 0.88", "In 28 (5 O) 3.18 130 -187 -184 -199 0.77", "O 98 (In3Zn) 3.26 -2.24 -1.73 -1.64 -1.79 0.87", "O 81 (InZn3) 3.37 2.10 -1.87 -1.80 -1.89 0.82", "O 146 (In2Zn) 3.47 4.12 4.01 3.73 4.15 0.36", "O 122 (InZn2, was In2Zn2) 3.64 2.67 4.07 3.81 4.23 0.59", "In 23 (6 O) 3.80 225 209 206 219 0.50", "O 104 (In2Zn) 3.85 5.31 4.53 4.25 4.73 0.13", "Zn 46 (4 O) 3.92 -13.9 -12.5 -12.7 -13.0 0.92"]}, "run_times": ["r²SCAN ground state, with core levels and field gradients, in VASP, 2 runs (162 atoms): 623 to 725 s each on 16 vCPUs (AMD EPYC, Intel Xeon).", "LAK ground state, with core levels and field gradients, in VASP (162 atoms): 514 s on 16 vCPUs (AMD EPYC).", "HSE06 ground state, with core levels and field gradients, in VASP (162 atoms): 2,144 s on 16 vCPUs (Intel Xeon)."]}